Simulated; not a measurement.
{"formula": "Fe3Pd2", "space_group": "P4/mmm", "property": "magnetocrystalline anisotropy and orbital moments", "method": {"name": "r²SCAN with spin–orbit coupling, in the projected form, by second variation, summed by tetrahedra", "program": "dft", "known_error": "On 20 ferromagnetic metals in our tests, given their measured structures and orders, it had the measured easy direction for 16 and the anisotropy constant within a factor of two for 10, but another order can reverse its sign. r²SCAN has no unique form for spins that can tilt. On 60 random magnets with small cells, in the DFT code but with smearing, older PAW data and coarser k-meshes, the spin–orbit part in its multicollinear form, which we trust less, differed from the projected form's by a median of 21%, and had the other sign for 6. In the projected form, second variation came within 10% of self-consistent runs for 56 of the 58 of those that had both."}, "notes": ["The anisotropy field is 2K/M, the magnetic hardness is √(K/μ₀M²), and the bound on the energy product is for a coercivity as large as that field.", "The anisotropy is for 0 K, and includes the dipolar energy. We haven't tested the orbital moments against measurements.", "An element's sites are numbered as they come in the structure.", "The remaining notes are on the crystal's structure and ground state.", "r²SCAN puts the magnetic metals Cr, Fe and Co too low in energy beside many of their compounds, so one that has been made can seem unstable, most of all where that element is among its competing phases.", "r²SCAN can give a metal moments that are too large, or that the real one lacks, and can choose the wrong order."], "structure": {"cell": {"a": 2.739, "c": 17.825}, "sites": [["Fe", "1a", 0, 0, 0], ["Fe", "1d", 0.5, 0.5, 0.5], ["Fe", "2g", 0, 0, 0.2071], ["Fe", "2g", 0, 0, 0.4123], ["Pd", "2h", 0.5, 0.5, 0.1031], ["Pd", "2h", 0.5, 0.5, 0.3119]], "relaxed_in": "r²SCAN", "starting_structure": "a guess, made by putting other elements into another crystal's structure, and relaxing or resizing it with learned potentials"}, "values": {"anisotropy_constant_MJ_per_m3": 0.82, "anisotropy_energy_meV_per_magnetic_atom": 0.11, "easy_axis": "c", "direction_is_clear_of_the_k_point_error": true, "anisotropy_field_T": 1.2, "magnetic_hardness_parameter": 0.59, "bound_on_the_energy_product_kJ_per_m3": 579, "spin_magnetisation_T": 1.71, "orbital_moments_μB": {"spins along c": {"Fe1": 0.069, "Fe2": 0.055, "Fe3": 0.063, "Fe4": 0.061, "Pd1": 0.033, "Pd2": 0.033}, "spins along a": {"Fe1": 0.057, "Fe2": 0.051, "Fe3": 0.057, "Fe4": 0.048, "Pd1": 0.034, "Pd2": 0.034}}}, "ground_state": {"method": "r²SCAN", "program": "dft", "energy_above_hull_meV_per_atom": 13, "magnetic_order": "ferromagnetic"}, "notes_on_the_results": {"notes": ["Spin–orbit coupling is added to the collinear state by second variation. In r²SCAN the spin moments within atomic spheres are Fe1 3.29, Fe2 2.81, Fe3 3.29, Fe4 3.10, Pd1 0.37, Pd2 0.37 μB. The magnetic atoms are taken to be those of Fe1, Fe2, Fe3 and Fe4.", "The easy axis is c. Spins at right angles to it, along a, cost 0.114 meV per magnetic atom more, so K = 0.82 MJ/m³, to within about 0.15 from the k-points and how they are summed.", "In meV per magnetic atom, the energy along a less that along c is made of +0.114 from spin–orbit coupling in second variation with smearing, +0.041 from removing the smearing and −0.041 from the dipolar fields between the atoms (without a sample's shape). Half the change in each element's spin–orbit energy is Fe +0.089, Pd +0.020. That splits what two elements cause together equally between them, and would add up to the first part if second order were exact.", "Orbital moments are means over a site's atoms, projected on orthogonalised (Löwdin) atomic orbitals, in second variation, and positive where parallel to the atom's spin.", "The dipolar part is summed over the spin density of the run without spin–orbit coupling. It leaves out each atom's field on itself, taking an atom to be all the points that lie nearest to it. With touching spheres as the atoms, it would be −0.040 meV per magnetic atom, in place of −0.041.", "In its projected form, r²SCAN sees the spin density only along the direction that is being tested, so a tilt of the spins away from that direction has no exchange field.", "The finest k-mesh has 10,800 points. The directions' energies are summed on it by tetrahedra, which have no smearing but converge more slowly with the k-mesh. The density, the spin and orbital moments and the elements' shares have a Gaussian smearing of 0.1 eV. The PAW data and the cutoff, of 561 eV, are the defaults of the DFT code."]}, "run_times": {"this_property": ["r²SCAN single point (10 atoms, 400 k-points, spin-polarised): 26 s on 4 vCPUs (Intel Xeon).", "NumPy and SciPy, dipolar sum over the spin density: 4 s on 4 vCPUs (Intel Xeon).", "r²SCAN single point with force-theorem magnetic anisotropy, continued from the converged state, 2 runs (10 atoms, 400 k-points, spin-polarised): 5.1 min (3,200-point k-mesh for the non-self-consistent bands) and 14 min (10,800-point k-mesh for the non-self-consistent bands) on 4 vCPUs (Intel Xeon).", "Together these used 78 vCPU-minutes."]}}